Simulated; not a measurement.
{"material": "ScSn₂ on InGaAs₂(001)", "family": "metallic compounds on III–V and II–VI semiconductors", "design": {"semiconductor": "InGaAs2", "face": "(001)", "contact": "ScSn2"}, "name": "ScSn₂ on InGaAs₂(001)", "semiconductor": "InGaAs2", "semiconductor_face": "(001)", "contact": "ScSn2", "contact_structure": "relaxed from COD 2003934", "contact_space_group": "I4_1/amd", "spin": "none, so any magnetic order is left out", "terminating_element": null, "segregated_element": null, "method": "Periodic cells of alternating semiconductor and contact, each with two interfaces and its own orientation of the contact, which takes the strain. The learned potential PET-MAD chose each cell's endings and arrangement. Our DFT code then relaxed all but the semiconductor's middle in r²SCAN (PAW, 480 eV). A barrier joins r²SCAN's Fermi level to the bulk's HSE06 band edges through the electrostatic potential in that middle, with spin–orbit coupling in the valence edge. It and the interface energy are means of the cell's two interfaces. The interface energy is against the bulk semiconductor and the strained contact, whose strain energy is the learned potential's, at the chemical potentials given, which are in the middle of any range that is left free, and against the pure element for any added atoms. That with no reservoir has each cell at the potentials that favour it least, of those that the two crystals allow with the difference between the two mixed elements held as given. A relaxation has settled once its forces are under 0.12 eV/Å and the next step promises under 0.03 eV, or once they are under 0.35 eV/Å and two steps have gained under 0.03 eV.", "check_against_measurements": {"summary": "This method failed its comparison with measurements on such contacts. Against 47 published barriers of cleanly laid contacts on III–V crystals, nearly all pure metals and two on an antimony-covered face, it was 0.30 eV off (root mean square), and 0.19 eV too low on average. The difference between two contacts on one crystal was 0.22 eV off, which is worse than the 0.17 eV of predicting none, though the difference between two semiconductors under one metal did beat that. These compounds, the ordered alloys and interface energies are unchecked. So these values are this method's, and aren't known to be a real contact's.", "properties": {}}, "notes": ["arsenic's chemical potential is against its layers as r²SCAN relaxed them, which lie much further apart than in grey arsenic", "every interface is clean and at 0 K; the search lets the outer 3 to 4 Å of each crystal mix, which for a reactive metal can take up most or all of the contact, as that may be only 11 Å thick", "the search is short and can miss the lowest arrangement, and the barriers have no image lowering or band bending", "the k-mesh is shifted to leave out the zone's centre, so states at a band's very edge aren't sampled; a negative barrier means that the Fermi level lies in the band, and its size is rough", "VASP supplied the band edges' small steps from the k-mesh to the true extrema, and the spin–orbit shift", "the two mixed elements' chemical potentials differ as the energies of formation of InAs and GaAs do, or as nearly as the contact allows", "InGaAs₂ is an ordered crystal, which stands for the alloy with equal parts"], "caution": "Some of these results are doubtful; see the notes after them.", "electron_barrier_eV": -0.46, "hole_barrier_eV": 0.98, "hse06_band_gap_eV": 0.52, "interface_energy_J_per_m2": 0.06, "interface_energy_with_no_reservoir_J_per_m2": 0.86, "values_are": "means over the cells", "cells_without_a_result": 0, "barrier_standard_error_eV": 0.15, "barrier_standard_error_is": "from the difference between a cell's two interfaces", "chemical_potentials_against_the_elements_eV": {"In": -0.36, "Ga": -0.49, "As": -0.36, "Sc": -0.85, "Sn": -0.43}, "cells": [{"contact_face": "(001)", "contact_strains_percent": [-2.0, -2.0], "area_angstrom2": 69.0, "formula": "As36Ga16In16Sc22Sn32", "electron_barrier_eV": -0.43, "hole_barrier_eV": 0.95, "interface_energy_J_per_m2": -0.07, "rough_electron_barriers_at_the_semiconductors_upper_and_lower_faces_from_the_field_in_its_middle_eV": [-0.19, -0.67], "k_mesh": [4, 4, 1], "largest_force_eV_per_angstrom": 0.111, "relaxation_settled": true, "thickest_mixed_layer_angstrom": 1.9, "contact_atoms": 54, "contact_atoms_over_3.6_angstrom_from_the_semiconductors": 40, "structure_from_the_learned_potential": {"lattice_angstrom": [[8.308, 0.0, 0.0], [0.0, 8.308, 0.0], [-4.159, -2.106, 43.061]], "species": ["Sn", "Sn", "Sn", "Sn", "Sn", "Sn", "Sn", "Sn", "Sc", "Sc", "Sc", "Sc", "As", "As", "As", "As", "Sc", "In", "In", "In", "In", "As", "As", "As", "As", "Ga", "Ga", "Ga", "Ga", "As", "As", "As", "As", "In", "In", "In", "In", "As", "As", "As", "As", "Ga", "Ga", "Ga", "Ga", "As", "As", "As", "As", "In", "In", "In", "In", "As", "As", "As", "As", "Ga", "Ga", "Ga", "Ga", "As", "As", "As", "As", "In", "In", "In", "In", "As", "As", "As", "As", "Ga", "Ga", "Ga", "Ga", "Sc", "As", "As", "As", "As", "Sc", "Sc", "Sc", "Sc", "Sn", "Sn", "Sn", "Sn", "Sn", "Sn", "Sn", "Sn", "Sc", "Sc", "Sc", "Sc", "Sn", "Sn", "Sn", "Sn", "Sn", "Sn", "Sn", "Sn", "Sc", "Sc", "Sc", "Sc", "Sn", "Sn", "Sn", "Sn", "Sn", "Sn", "Sn", "Sn", "Sc", "Sc", "Sc", "Sc"], "cartesian_positions_angstrom": [[8.321, 4.164, -15.541], [4.166, 4.164, -15.536], [4.167, 8.318, -15.468], [8.32, 8.319, -15.452], [2.092, 6.251, -15.423], [6.243, 2.079, -15.423], [6.243, 6.25, -15.423], [2.092, 2.078, -15.42], [8.322, 6.094, -13.167], [4.167, 6.188, -13.174], [4.17, 2.129, -13.173], [8.324, 2.23, -13.165], [6.21, 4.163, -12.332], [2.125, 4.166, -12.328], [6.236, 0.019, -12.109], [2.098, 0.007, -12.106], [8.319, 8.317, -10.444], [6.131, 6.072, -10.418], [6.13, 2.268, -10.409], [2.195, 6.066, -10.407], [2.185, 2.266, -10.409], [8.31, 2.1, -8.754], [8.313, 6.214, -8.759], [4.165, 6.205, -8.69], [4.157, 2.108, -8.694], [0.008, 0.001, -7.231], [8.311, 4.159, -7.264], [4.161, 0.003, -7.351], [4.158, 4.155, -7.304], [6.214, 8.309, -5.959], [6.227, 4.154, -5.954], [2.109, 0.0, -5.959], [2.09, 4.155, -5.955], [6.231, 6.231, -4.323], [6.231, 2.077, -4.323], [2.077, 6.231, -4.323], [2.077, 2.077, -4.323], [0.0, 6.231, -2.726], [8.308, 2.077, -2.726], [4.154, 6.231, -2.726], [4.154, 2.077, -2.726], [0.0, 0.0, -1.363], [8.308, 4.154, -1.363], [4.154, 0.0, -1.363], [4.154, 4.154, -1.363], [6.231, 8.308, 0.0], [6.231, 4.154, 0.0], [2.077, 0.0, 0.0], [2.077, 4.154, 0.0], [6.231, 6.231, 1.597], [6.231, 2.077, 1.597], [2.077, 6.231, 1.597], [2.077, 2.077, 1.597], [0.0, 6.231, 3.195], [8.308, 2.077, 3.195], [4.154, 6.231, 3.195], [4.154, 2.077, 3.195], [0.0, 0.0, 4.557], [8.308, 4.154, 4.557], [4.154, 0.0, 4.557], [4.154, 4.154, 4.557], [6.227, 8.313, 5.934], [6.227, 4.14, 5.934], [2.082, 0.004, 5.935], [2.082, 4.139, 5.934], [6.101, 6.227, 7.499], [2.198, 6.225, 7.499], [6.202, 2.072, 7.546], [2.099, 2.072, 7.547], [8.303, 6.219, 8.949], [8.305, 2.065, 9.159], [4.152, 2.066, 9.165], [4.151, 6.22, 9.247], [8.307, 4.379, 10.464], [8.304, 8.057, 10.466], [4.152, 0.039, 10.574], [4.152, 4.09, 10.575], [0.0, 2.065, 11.874], [2.039, 0.018, 11.992], [2.041, 4.113, 11.994], [6.268, 4.115, 11.995], [6.266, 0.017, 11.995], [2.025, 6.218, 13.848], [6.291, 6.219, 13.851], [6.105, 2.064, 14.092], [2.21, 2.065, 14.09], [4.157, 4.217, 14.511], [4.156, 8.225, 14.512], [0.003, 0.042, 14.52], [0.002, 4.092, 14.52], [6.236, 8.283, 16.567], [2.077, 4.154, 16.567], [6.236, 4.153, 16.569], [2.076, 8.282, 16.569], [0.002, 6.218, 17.22], [4.156, 6.218, 17.209], [4.156, 2.063, 17.186], [0.003, 2.064, 17.21], [4.16, 4.145, 19.582], [4.16, 8.289, 19.582], [8.314, 4.132, 19.588], [8.314, 8.301, 19.588], [6.242, 6.216, 19.616], [6.228, 2.062, 19.586], [2.076, 6.217, 19.616], [2.089, 2.062, 19.586], [6.237, 4.135, 21.985], [6.237, 8.294, 21.985], [2.086, 4.134, 21.985], [2.086, 8.295, 21.986], [4.161, 6.214, 22.557], [4.161, 2.059, 22.563], [8.315, 6.214, 22.552], [8.315, 2.059, 22.558], [4.158, 4.143, 24.63], [4.158, 8.282, 24.63], [8.312, 4.139, 24.625], [8.312, 8.286, 24.625], [6.237, 6.212, 25.214], [6.234, 2.057, 25.184], [2.081, 6.211, 25.213], [2.083, 2.058, 25.184]]}, "structure_relaxed_in_r2scan": {"lattice_angstrom": [[8.308, 0.0, 0.0], [0.0, 8.308, 0.0], [-4.163, -2.105, 43.032]], "species": ["Sn", "Sn", "Sn", "Sn", "Sn", "Sn", "Sn", "Sn", "Sc", "Sc", "Sc", "Sc", "As", "As", "As", "As", "Sc", "In", "In", "In", "In", "As", "As", "As", "As", "Ga", "Ga", "Ga", "Ga", "As", "As", "As", "As", "In", "In", "In", "In", "As", "As", "As", "As", "Ga", "Ga", "Ga", "Ga", "As", "As", "As", "As", "In", "In", "In", "In", "As", "As", "As", "As", "Ga", "Ga", "Ga", "Ga", "As", "As", "As", "As", "In", "In", "In", "In", "As", "As", "As", "As", "Ga", "Ga", "Ga", "Ga", "Sc", "As", "As", "As", "As", "Sc", "Sc", "Sc", "Sc", "Sn", "Sn", "Sn", "Sn", "Sn", "Sn", "Sn", "Sn", "Sc", "Sc", "Sc", "Sc", "Sn", "Sn", "Sn", "Sn", "Sn", "Sn", "Sn", "Sn", "Sc", "Sc", "Sc", "Sc", "Sn", "Sn", "Sn", "Sn", "Sn", "Sn", "Sn", "Sn", "Sc", "Sc", "Sc", "Sc"], "cartesian_positions_angstrom": [[8.322, 4.164, -15.537], [4.168, 4.164, -15.536], [4.168, 8.318, -15.434], [8.322, 8.318, -15.433], [2.089, 6.246, -15.425], [6.248, 2.082, -15.422], [6.247, 6.246, -15.421], [2.089, 2.081, -15.422], [8.327, 6.086, -13.117], [4.165, 6.165, -13.173], [4.17, 2.159, -13.172], [8.325, 2.243, -13.116], [6.199, 4.164, -12.37], [2.138, 4.166, -12.376], [6.213, 0.018, -12.099], [2.125, 0.001, -12.103], [8.321, 8.318, -10.441], [6.192, 6.073, -10.433], [6.19, 2.258, -10.426], [2.13, 6.067, -10.43], [2.122, 2.258, -10.437], [8.31, 2.032, -8.663], [8.312, 6.284, -8.667], [4.16, 6.195, -8.734], [4.152, 2.124, -8.737], [-0.0, 0.003, -7.168], [8.311, 4.158, -7.288], [4.156, 0.005, -7.4], [4.158, 4.157, -7.328], [6.184, 8.309, -5.93], [6.228, 4.155, -5.941], [2.125, 0.0, -5.93], [2.086, 4.155, -5.941], [6.231, 6.231, -4.323], [6.231, 2.077, -4.323], [2.077, 6.231, -4.323], [2.077, 2.077, -4.323], [0.0, 6.231, -2.726], [8.308, 2.077, -2.726], [4.154, 6.231, -2.726], [4.154, 2.077, -2.726], [0.0, 0.0, -1.363], [8.308, 4.154, -1.363], [4.154, 0.0, -1.363], [4.154, 4.154, -1.363], [6.231, 8.308, 0.0], [6.231, 4.154, 0.0], [2.077, 0.0, 0.0], [2.077, 4.154, 0.0], [6.231, 6.231, 1.597], [6.231, 2.077, 1.597], [2.077, 6.231, 1.597], [2.077, 2.077, 1.597], [0.0, 6.231, 3.195], [8.308, 2.077, 3.195], [4.154, 6.231, 3.195], [4.154, 2.077, 3.195], [0.0, 0.0, 4.557], [8.308, 4.154, 4.557], [4.154, 0.0, 4.557], [4.154, 4.154, 4.557], [6.224, 8.317, 5.918], [6.223, 4.14, 5.918], [2.085, 0.008, 5.918], [2.085, 4.139, 5.918], [6.104, 6.228, 7.502], [2.202, 6.227, 7.503], [6.2, 2.073, 7.548], [2.107, 2.073, 7.548], [8.307, 6.223, 8.924], [8.308, 2.069, 9.102], [4.154, 2.07, 9.156], [4.153, 6.224, 9.233], [8.309, 4.377, 10.444], [8.309, 8.067, 10.445], [4.155, 0.045, 10.598], [4.154, 4.093, 10.599], [0.001, 2.068, 11.838], [2.037, 0.028, 11.987], [2.036, 4.106, 11.987], [6.274, 4.107, 11.987], [6.273, 0.028, 11.987], [2.053, 6.22, 13.868], [6.258, 6.22, 13.868], [6.152, 2.066, 14.083], [2.16, 2.066, 14.083], [4.156, 4.192, 14.565], [4.156, 8.246, 14.564], [0.002, 0.019, 14.567], [0.002, 4.112, 14.568], [6.237, 8.284, 16.631], [2.076, 4.152, 16.632], [6.237, 4.152, 16.632], [2.076, 8.284, 16.631], [0.003, 6.218, 17.262], [4.157, 6.218, 17.228], [4.157, 2.063, 17.207], [0.002, 2.063, 17.245], [4.157, 4.134, 19.564], [4.157, 8.299, 19.564], [8.312, 4.141, 19.6], [8.312, 8.292, 19.6], [6.228, 6.216, 19.652], [6.237, 2.062, 19.638], [2.088, 6.216, 19.651], [2.078, 2.062, 19.638], [6.237, 4.136, 21.989], [6.237, 8.294, 21.989], [2.08, 4.137, 21.989], [2.08, 8.293, 21.989], [4.159, 6.215, 22.544], [4.158, 2.06, 22.565], [8.313, 6.215, 22.578], [8.313, 2.06, 22.572], [4.159, 4.149, 24.595], [4.159, 8.28, 24.595], [8.314, 4.139, 24.615], [8.314, 8.289, 24.615], [6.239, 6.214, 25.201], [6.228, 2.059, 25.165], [2.08, 6.214, 25.202], [2.091, 2.06, 25.166]]}}, {"contact_face": "(001)", "contact_strains_percent": [-2.0, -2.0], "area_angstrom2": 86.3, "formula": "As45Ga20In20Sc28Sn39", "electron_barrier_eV": -0.49, "hole_barrier_eV": 1.01, "interface_energy_J_per_m2": 0.19, "rough_electron_barriers_at_the_semiconductors_upper_and_lower_faces_from_the_field_in_its_middle_eV": [-0.33, -0.66], "k_mesh": [4, 4, 1], "largest_force_eV_per_angstrom": 0.093, "relaxation_settled": true, "thickest_mixed_layer_angstrom": 1.7, "contact_atoms": 67, "contact_atoms_over_3.6_angstrom_from_the_semiconductors": 49, "structure_from_the_learned_potential": {"lattice_angstrom": [[4.154, 8.308, 0.0], [-8.308, 4.154, 0.0], [-3.617, 1.906, 43.387]], "species": ["Sn", "Sn", "Sn", "Sn", "Sn", "Sn", "Sn", "Sn", "Sn", "Sc", "Sc", "Sc", "Sc", "Sc", "As", "As", "As", "As", "As", "Sc", "In", "In", "In", "In", "In", "As", "As", "As", "As", "As", "Ga", "Ga", "Ga", "Ga", "Ga", "As", "As", "As", "As", "As", "In", "In", "In", "In", "In", "As", "As", "As", "As", "As", "Ga", "Ga", "Ga", "Ga", "Ga", "As", "As", "As", "As", "As", "In", "In", "In", "In", "In", "As", "As", "As", "As", "As", "Ga", "Ga", "Ga", "Ga", "Ga", "As", "As", "As", "As", "As", "In", "In", "In", "In", "In", "As", "As", "As", "As", "As", "Ga", "Ga", "Ga", "Ga", "Ga", "As", "Sc", "Sc", "As", "As", "As", "As", "Sc", "Sc", "Sc", "Sc", "Sc", "Sn", "Sn", "Sn", "Sn", "Sn", "Sn", "Sn", "Sn", "Sn", "Sn", "Sc", "Sc", "Sc", "Sc", "Sc", "Sn", "Sn", "Sn", "Sn", "Sn", "Sn", "Sn", "Sn", "Sn", "Sn", "Sc", "Sc", "Sc", "Sc", "Sc", "Sn", "Sn", "Sn", "Sn", "Sn", "Sn", "Sn", "Sn", "Sn", "Sn", "Sc", "Sc", "Sc", "Sc", "Sc"], "cartesian_positions_angstrom": [[-4.164, 5.409, -15.622], [-3.64, 11.653, -15.544], [-0.553, 7.913, -15.722], [-3.582, 8.404, -15.561], [-4.895, 2.53, -15.567], [1.325, 2.214, -15.481], [-1.826, 1.906, -15.456], [1.767, 5.335, -15.507], [-1.239, 4.852, -15.552], [-0.029, 1.121, -13.098], [0.041, 6.636, -13.216], [0.722, 11.624, -13.159], [-4.44, 9.986, -13.195], [-4.387, 6.667, -12.992], [-5.944, 4.318, -12.163], [-2.166, 8.614, -12.199], [2.218, 7.798, -12.139], [-2.071, 5.311, -12.301], [1.791, 4.112, -12.1], [-0.41, 4.148, -10.61], [-2.181, 1.795, -10.715], [-1.982, 10.56, -10.401], [2.204, 6.061, -10.154], [-6.168, 6.18, -10.231], [-2.23, 6.904, -10.169], [-0.111, 2.049, -8.8], [-0.039, 6.206, -8.723], [0.096, 10.334, -8.8], [-4.017, 10.392, -8.659], [-4.17, 6.293, -8.562], [-4.104, 4.092, -7.348], [-4.149, 8.357, -7.219], [-0.001, -0.014, -7.295], [-0.034, 4.11, -7.271], [0.005, 8.36, -7.304], [-6.2, 4.157, -5.978], [2.054, 4.166, -5.939], [2.081, 8.309, -5.951], [-2.088, 4.144, -5.932], [-2.053, 8.304, -5.926], [-2.077, 10.385, -4.323], [-6.231, 6.231, -4.323], [2.077, 6.231, -4.323], [-2.077, 2.077, -4.323], [-2.077, 6.231, -4.323], [-4.154, 2.077, -2.726], [-4.154, 6.231, -2.726], [-4.154, 10.385, -2.726], [0.0, 2.077, -2.726], [0.0, 6.231, -2.726], [-4.154, 4.154, -1.363], [-4.154, 8.308, -1.363], [0.0, 0.0, -1.363], [0.0, 4.154, -1.363], [0.0, 8.308, -1.363], [-6.231, 4.154, 0.0], [2.077, 4.154, 0.0], [2.077, 8.308, 0.0], [-2.077, 4.154, 0.0], [-2.077, 8.308, 0.0], [-2.077, 10.385, 1.597], [-6.231, 6.231, 1.597], [2.077, 6.231, 1.597], [-2.077, 2.077, 1.597], [-2.077, 6.231, 1.597], [-4.154, 2.077, 3.195], [-4.154, 6.231, 3.195], [-4.154, 10.385, 3.195], [0.0, 2.077, 3.195], [0.0, 6.231, 3.195], [-4.154, 4.154, 4.557], [-4.154, 8.308, 4.557], [0.0, 0.0, 4.557], [0.0, 4.154, 4.557], [0.0, 8.308, 4.557], [-6.234, 4.172, 5.935], [2.079, 4.143, 5.95], [2.079, 8.262, 5.946], [-2.073, 4.154, 5.93], [-2.081, 8.322, 5.943], [-2.065, 2.058, 7.473], [-2.091, 6.235, 7.504], [-2.175, 10.413, 7.518], [-6.236, 6.23, 7.548], [2.149, 6.194, 7.57], [-4.178, 2.208, 9.029], [0.002, 6.095, 9.106], [-0.038, 1.855, 9.136], [-4.137, 6.387, 9.152], [-4.137, 10.37, 9.267], [-0.008, 8.335, 10.147], [-4.177, 4.4, 10.471], [0.034, 3.776, 10.527], [-4.087, 8.357, 10.705], [4.098, 8.218, 10.731], [2.045, 4.203, 11.939], [0.007, 6.08, 11.985], [-4.197, 2.139, 12.0], [-1.786, 8.267, 11.982], [1.791, 8.364, 12.01], [-2.135, 4.086, 12.036], [-6.164, 4.15, 12.03], [-1.29, 2.075, 14.073], [-3.603, 5.371, 14.206], [-2.796, 11.179, 14.298], [-0.306, 7.986, 14.49], [2.191, 4.545, 14.518], [-6.591, 5.806, 14.679], [2.619, 7.471, 14.805], [-0.683, 5.043, 14.838], [-3.244, 8.267, 14.847], [-4.095, 2.534, 14.924], [0.121, 0.435, 16.858], [-4.917, 7.028, 16.903], [0.949, 6.26, 16.97], [-2.381, 3.772, 16.908], [-1.589, 9.547, 16.971], [1.38, 9.16, 17.444], [-5.313, 4.162, 17.46], [-1.988, 6.648, 17.465], [0.494, 3.331, 17.474], [-4.461, 9.981, 17.524], [-3.216, 8.313, 19.852], [2.597, 7.494, 19.864], [-4.049, 2.508, 19.833], [-6.536, 5.82, 19.866], [-0.719, 5.007, 19.846], [-3.629, 5.41, 19.882], [2.188, 4.568, 19.872], [-0.308, 7.914, 19.9], [-2.807, 11.232, 19.899], [-1.137, 2.088, 19.861], [-4.862, 7.055, 22.27], [0.943, 6.239, 22.221], [-1.556, 9.566, 22.277], [0.086, 0.427, 22.251], [-2.386, 3.746, 22.25], [-1.963, 6.667, 22.838], [-4.453, 9.948, 22.844], [1.328, 9.181, 22.879], [-5.282, 4.145, 22.851], [0.529, 3.324, 22.813], [-3.182, 8.331, 25.052], [2.6, 7.478, 24.855], [-4.104, 2.476, 25.082], [-6.531, 5.832, 24.901], [-0.728, 4.967, 24.876], [-3.59, 5.386, 25.428], [2.159, 4.577, 25.429], [-0.25, 7.835, 25.38], [-2.838, 11.296, 25.358], [-1.177, 2.071, 25.476]]}, "structure_relaxed_in_r2scan": {"lattice_angstrom": [[4.154, 8.308, 0.0], [-8.308, 4.154, 0.0], [-3.612, 1.911, 43.355]], "species": ["Sn", "Sn", "Sn", "Sn", "Sn", "Sn", "Sn", "Sn", "Sn", "Sc", "Sc", "Sc", "Sc", "Sc", "As", "As", "As", "As", "As", "Sc", "In", "In", "In", "In", "In", "As", "As", "As", "As", "As", "Ga", "Ga", "Ga", "Ga", "Ga", "As", "As", "As", "As", "As", "In", "In", "In", "In", "In", "As", "As", "As", "As", "As", "Ga", "Ga", "Ga", "Ga", "Ga", "As", "As", "As", "As", "As", "In", "In", "In", "In", "In", "As", "As", "As", "As", "As", "Ga", "Ga", "Ga", "Ga", "Ga", "As", "As", "As", "As", "As", "In", "In", "In", "In", "In", "As", "As", "As", "As", "As", "Ga", "Ga", "Ga", "Ga", "Ga", "As", "Sc", "Sc", "As", "As", "As", "As", "Sc", "Sc", "Sc", "Sc", "Sc", "Sn", "Sn", "Sn", "Sn", "Sn", "Sn", "Sn", "Sn", "Sn", "Sn", "Sc", "Sc", "Sc", "Sc", "Sc", "Sn", "Sn", "Sn", "Sn", "Sn", "Sn", "Sn", "Sn", "Sn", "Sn", "Sc", "Sc", "Sc", "Sc", "Sc", "Sn", "Sn", "Sn", "Sn", "Sn", "Sn", "Sn", "Sn", "Sn", "Sn", "Sc", "Sc", "Sc", "Sc", "Sc"], "cartesian_positions_angstrom": [[-4.148, 5.426, -15.589], [-3.608, 11.622, -15.517], [-0.625, 7.92, -15.725], [-3.629, 8.406, -15.562], [-4.843, 2.538, -15.622], [1.331, 2.152, -15.505], [-1.792, 1.878, -15.428], [1.712, 5.248, -15.506], [-1.259, 4.817, -15.563], [0.017, 1.116, -13.086], [0.058, 6.64, -13.246], [0.742, 11.703, -13.232], [-4.514, 10.0, -13.202], [-4.357, 6.683, -12.989], [-5.9, 4.325, -12.143], [-2.235, 8.612, -12.165], [2.206, 7.842, -12.109], [-2.003, 5.31, -12.282], [1.789, 4.091, -12.068], [-0.39, 4.155, -10.595], [-2.186, 1.833, -10.714], [-2.029, 10.582, -10.413], [2.204, 6.07, -10.172], [-6.168, 6.176, -10.229], [-2.253, 6.886, -10.166], [-0.096, 2.054, -8.754], [-0.037, 6.209, -8.701], [0.068, 10.339, -8.804], [-4.032, 10.396, -8.628], [-4.178, 6.276, -8.532], [-4.106, 4.084, -7.342], [-4.149, 8.349, -7.212], [-0.009, -0.014, -7.28], [-0.023, 4.103, -7.278], [0.004, 8.365, -7.314], [-6.206, 4.154, -5.96], [2.056, 4.169, -5.922], [2.072, 8.311, -5.935], [-2.079, 4.146, -5.922], [-2.051, 8.304, -5.914], [-2.077, 10.385, -4.323], [-6.231, 6.231, -4.323], [2.077, 6.231, -4.323], [-2.077, 2.077, -4.323], [-2.077, 6.231, -4.323], [-4.154, 2.077, -2.726], [-4.154, 6.231, -2.726], [-4.154, 10.385, -2.726], [0.0, 2.077, -2.726], [0.0, 6.231, -2.726], [-4.154, 4.154, -1.363], [-4.154, 8.308, -1.363], [0.0, 0.0, -1.363], [0.0, 4.154, -1.363], [0.0, 8.308, -1.363], [-6.231, 4.154, 0.0], [2.077, 4.154, 0.0], [2.077, 8.308, 0.0], [-2.077, 4.154, 0.0], [-2.077, 8.308, 0.0], [-2.077, 10.385, 1.597], [-6.231, 6.231, 1.597], [2.077, 6.231, 1.597], [-2.077, 2.077, 1.597], [-2.077, 6.231, 1.597], [-4.154, 2.077, 3.195], [-4.154, 6.231, 3.195], [-4.154, 10.385, 3.195], [0.0, 2.077, 3.195], [0.0, 6.231, 3.195], [-4.154, 4.154, 4.557], [-4.154, 8.308, 4.557], [0.0, 0.0, 4.557], [0.0, 4.154, 4.557], [0.0, 8.308, 4.557], [-6.235, 4.172, 5.915], [2.081, 4.143, 5.933], [2.084, 8.265, 5.923], [-2.073, 4.156, 5.912], [-2.083, 8.324, 5.922], [-2.057, 2.056, 7.48], [-2.083, 6.239, 7.51], [-2.166, 10.416, 7.524], [-6.23, 6.226, 7.563], [2.17, 6.198, 7.574], [-4.173, 2.192, 8.996], [0.024, 6.101, 9.064], [-0.03, 1.851, 9.135], [-4.129, 6.389, 9.143], [-4.126, 10.377, 9.266], [0.024, 8.325, 10.136], [-4.158, 4.368, 10.444], [0.041, 3.819, 10.489], [-4.066, 8.354, 10.728], [4.123, 8.223, 10.774], [2.074, 4.189, 11.936], [-0.006, 6.04, 12.01], [-4.189, 2.126, 12.044], [-1.766, 8.257, 11.955], [1.778, 8.323, 12.005], [-2.171, 4.071, 12.049], [-6.11, 4.158, 12.022], [-1.314, 2.073, 14.088], [-3.664, 5.385, 14.199], [-2.772, 11.218, 14.366], [-0.308, 7.999, 14.436], [2.154, 4.561, 14.532], [-6.641, 5.828, 14.784], [2.644, 7.484, 14.902], [-0.736, 5.044, 14.814], [-3.265, 8.288, 14.828], [-4.083, 2.547, 14.955], [0.114, 0.436, 16.983], [-4.914, 7.055, 16.949], [0.92, 6.244, 16.988], [-2.368, 3.762, 16.953], [-1.601, 9.549, 16.954], [1.352, 9.153, 17.456], [-5.306, 4.17, 17.454], [-1.997, 6.658, 17.448], [0.504, 3.334, 17.48], [-4.478, 9.984, 17.514], [-3.237, 8.318, 19.841], [2.588, 7.491, 19.868], [-4.05, 2.5, 19.822], [-6.539, 5.826, 19.86], [-0.72, 4.995, 19.851], [-3.63, 5.4, 19.884], [2.179, 4.575, 19.882], [-0.325, 7.907, 19.899], [-2.802, 11.229, 19.884], [-1.144, 2.094, 19.858], [-4.856, 7.055, 22.237], [0.938, 6.243, 22.2], [-1.559, 9.569, 22.248], [0.088, 0.421, 22.188], [-2.404, 3.757, 22.228], [-1.959, 6.666, 22.834], [-4.456, 9.946, 22.814], [1.33, 9.182, 22.831], [-5.299, 4.16, 22.839], [0.527, 3.322, 22.809], [-3.188, 8.327, 24.974], [2.601, 7.485, 24.794], [-4.082, 2.492, 24.989], [-6.54, 5.832, 24.872], [-0.723, 4.976, 24.852], [-3.603, 5.396, 25.407], [2.162, 4.585, 25.414], [-0.245, 7.844, 25.362], [-2.836, 11.282, 25.322], [-1.174, 2.078, 25.457]]}}], "notes_on_the_results": {"notes": ["in cells 1 and 2 the two interfaces together are rich in the semiconductor's anions, as the search could choose among a face's endings and add atoms; a real contact with fewer to draw on could have another barrier", "at electron barriers under 0.17 eV the Fermi level is inside r²SCAN's own conduction band, whose electrons may hold the barrier up", "in all of its cells the two crystals have mixed, so the interface isn't abrupt: the barrier there is that of the mixed layer found, and not of the contact's own crystal and face, and the interface energy includes the heat of that reaction, as far as this thin cell and short search let it go", "the search could add or remove atoms at the chemical potentials given, as if from a reservoir, and the interface energy includes what that gained; had the two crystals been their only source, with pure elements left over or the alloy's proportions shifted, the same cells would give 0.86 J/m², or less if those elements reacted in turn", "along (001) this ordered alloy is a stack of pure planes, and the search tried only three of each face's four endings, so which parent compound's layer meets the contact, and a surplus of up to a plane, may come from that limit or from only a slight preference", "the calculated gap is 0.2 to 0.4 eV narrower than the measured one"]}, "run_times": ["structure search with the learned potential PET-MAD, 2 runs (122 to 152 atoms): 701 to 1,104 s each on 16 vCPUs (AMD EPYC).", "r²SCAN relaxation in our DFT code, 2 runs (122 to 152 atoms): 100 to 159 s each on 16 vCPUs (AMD EPYC).", "r²SCAN single point in our DFT code (122 atoms): 849 s on 16 vCPUs (AMD EPYC).", "r²SCAN single point in our DFT code (152 atoms): 381 s on 60 vCPUs (AMD EPYC)."]}